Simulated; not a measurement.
{"film": "amorphous In–Ga–Zn oxide (In:Ga:Zn = 2:1:3)", "defect": "one added H", "method": "Plane-wave PAW DFT in VASP 6.6.1, with the potentials In_d, Ga_d_GW, Zn, O and H, at 450 eV, in a periodic amorphous cell of about 72 metal atoms, made self-consistent at the one k-point (¼, ¼, ¼). Each run begins with a rough one in PBEsol, which in a charged cell gives a BRMIX warning, as it starts from neutral atoms. Every run is a single point at a structure that r²SCAN relaxed in our DFT code, in a cell that a learned potential had quenched. A defect's structure is a minimum from a search about one site. It needn't be the lowest there, nor its charge the stable one. The cell has one defect for about 100 O, and a uniform background cancels any charge. Its O are matched to the perfect film's by the least movement, which also names any vacant site, and a distance from the defect is from the nearest of that site and its H. r²SCAN and LAK are meta-GGAs, and HSE06 is a screened hybrid. A shift is a core electron's binding energy, as XPS sees it, less its element's mean in the perfect cell. An initial-state shift has no hole, and is that of the depth of r²SCAN's 1s level, for the metals too. A shift with the hole comes from the cost in total energy of taking an electron from one atom's O 1s, In 3d, Ga 2p or Zn 2p shell and out of the cell, while the valence electrons relax, without spin, and the atoms and the other core electrons are held. That cost less the 1s level's depth is set against its mean over eight O, or two atoms of that metal, drawn at random from the perfect cell, and the difference is added to the initial-state shift. A defect's cell is aligned with the perfect one on the levels of the half of the atoms that lie furthest from the defect. The atoms described are any hydroxyl's O, the nearest metal to any H on metal and, where electrons are trapped, the nearby metal or pair of metals whose spheres gain most s electrons in r²SCAN. Beside an H, those must also match the metals that hold the electrons in our DFT code. If that leaves no O or no metal, the most changed one is added, which is that within 4 Å whose 1s level the defect moves most, up or down. In, Ga and Zn count as bonded to O within 2.65, 2.35 and 2.5 Å, and to H within 2.45, 2.2 and 2.25, and H to O within 1.3.", "film's_making": "The film is modelled by 7 cubic, periodic and stoichiometric cells of 162 atoms, with no surface and no hydrogen of their own. A learned potential cooled each from a melt, at 10 K/ps from 1,900 to 700 K, at no pressure. 3 more of this film's cells were dropped for beginning to crystallise. r²SCAN relaxed the cells to zero pressure, though a cube keeps a shear stress of about 1 GPa, and aged them: it put a vacancy (neutral, and +2) or a proton at each O, or a hydride beside each metal atom, relaxed, undid that and relaxed again, and kept any form that was over 0.04 eV lower with no O–O or metal–metal bond. A wider search can still find lower ones. A sputtered or ALD film isn't made so, and its structure may differ.", "known_errors": "An initial-state shift can have the wrong sign beside a defect: in our first 450 or so defects, r²SCAN's hole added 0.4 to 1.0 eV at a hydroxyl, and took 0.3 to 1.0 eV from a metal with trapped electrons, 0.2 ± 0.1 from a hydride's metal and 0.1 ± 0.2 from an O beside a vacancy. Beside a charged defect that was alone, with no free carriers, the shifts would be roughly 0.2 eV higher for each positive charge and lower for each negative one, which can be 100% of them, and that isn't added. The few drawn atoms leave the zero of the shifts with a hole unsure by about 0.04 eV, or 8% of a shift of 0.5 eV. In five defects' cells, a cutoff of 600 eV or four k-points moved r²SCAN's shifts by at most 0.01 eV, or 2% of their mean size. Between gases, such shifts were within about 5% of those of PySCF with all electrons, though each metal had only two or three gases. No larger cell was tried, and no second code has repeated a film.", "lab_check": "Against hydroxyls' measured O 1s shifts in eight crystalline hydroxides and oxyhydroxides, r²SCAN's were 14% (0.16 eV) off on average, mostly too small, which passes our bar of 25%. LAK's and HSE06's were 12% off. In amorphous InGaZnO₄, ZnGa₂O₄ and ZnAl₂O₄, seven separations of O 1s from a metal's line, less the same in that metal's own oxide, were 92% (0.23 eV) off in r²SCAN, which misses that bar, though the sources themselves scatter by 0.1 to 0.3 eV. The shifts of metal–metal bonds in GaSe and InSe had the right sign and were 33% too small, but are too few for a test. No shift at a vacancy or a hydride was checked.", "series": "XPS shifts: added H atoms in amorphous In–Ga–Zn oxide (In:Ga:Zn = 2:1:3)", "cell": {"name": "cell 6, site 148", "atoms_with_no_defect": "In24 Ga12 Zn36 O90", "side_Å": 12.56, "film's_density_g/cm³": 6.06}, "charge": "−1", "hydrogen_is": "H on metal", "atoms_within_4_Å_of_the_defect_or_described_below,_by_their_numbers_in_this_cell,_xyz_in_Å": "H 162: 0.00 0.00 0.00; In 16: -1.19 -0.71 1.10; O 147: 2.08 -0.77 0.90; Zn 53: 1.01 -2.22 0.09; Zn 57: 1.31 0.62 2.01; O 118: 1.00 -1.36 -1.82; O 150: -2.55 0.53 0.03; In 8: 2.55 -0.09 -1.04; O 159: -0.21 2.33 -1.50; O 84: -0.50 0.59 2.71; O 161: -0.74 -2.72 0.61; O 148: 1.14 2.42 1.22; Zn 46: -1.98 2.10 -0.96; Ga 32: -0.52 -1.48 -2.91; Zn 62: 0.24 1.45 -3.06; In 6: -0.88 2.63 2.13; O 142: -2.18 -1.92 -2.15; Zn 58: -3.39 -0.43 -1.39; O 95: 2.74 1.80 -1.72; O 110: -2.84 -0.93 2.35; In 4: 1.40 3.45 -0.82", "about_this_form": ["This form came from a search for H on metal, which usually isn't the lowest at this charge: in r²SCAN a hydroxyl beside a metal–metal bond is often lower."], "atoms": [{"line": "O 1s of atom 161", "is": "the most changed O within 4 Å", "neighbours_(and_how_many_O_each_metal_has)": "Zn at 1.89 Å (4 O), Zn at 1.96 Å (5 O), Zn at 2.09 Å (5 O), In at 2.12 Å (4 O)", "from_the_defect_Å": 2.89, "in_the_perfect_film": "Zn at 1.90 Å (4 O), Zn at 2.00 Å (5 O), In at 2.03 Å (5 O), Zn at 2.11 Å (5 O)", "moved_from_there_Å": 0.06, "initial-state_shift_in_r²SCAN_eV": 0.06, "of_which_the_change_from_the_perfect_film_eV": -0.48, "shift_with_the_hole_eV": {"r²SCAN": 0.05, "LAK": 0.04, "HSE06": 0.03}}, {"line": "In 3d of atom 16", "is": "the nearest metal to an H on metal", "neighbours": "O at 2.07, 2.12, 2.12 and 2.19 Å; H at 1.77 Å; nearest metal Zn at 2.86 Å", "from_the_defect_Å": 1.77, "in_the_perfect_film": "O at 2.03, 2.05, 2.07, 2.13 and 2.57 Å; nearest metal Zn at 2.90 Å", "moved_from_there_Å": 0.39, "initial-state_shift_in_r²SCAN_eV": -0.2, "of_which_the_change_from_the_perfect_film_eV": -0.52, "shift_with_the_hole_eV": {"r²SCAN": -0.31, "LAK": -0.35, "HSE06": -0.35}}], "other_atoms_within_4_Å": {"columns": "the atom (and its neighbours), its distance from the defect in Å, its initial-state shift in r²SCAN, and the change in that from the perfect film, in eV", "rows": ["O 147 (In2Zn2) 2.39 0.09 -0.13", "Zn 53 (4 O) 2.44 0.10 -0.02", "Zn 57 (4 O) 2.48 0.08 -0.06", "O 118 (In2GaZn, was InGaZn) 2.48 0.33 0.22", "O 150 (InZn3) 2.61 0.00 -0.35", "In 8 (4 O) 2.76 0.63 0.10", "O 159 (InZn2) 2.78 -0.25 0.12", "O 84 (In3Zn) 2.82 -0.14 -0.34", "O 148 (In3Zn) 2.94 0.06 0.00", "Zn 46 (4 O) 3.04 0.37 0.05", "Ga 32 (4 O) 3.31 0.33 0.21", "Zn 62 (4 O) 3.39 0.03 0.18", "In 6 (5 O) 3.50 0.22 -0.03", "O 142 (InGaZn2) 3.61 0.75 0.03", "Zn 58 (4 O) 3.69 0.41 -0.03", "O 95 (In2Ga) 3.70 0.23 0.16", "O 110 (In2Zn2) 3.80 -0.36 -0.06", "In 4 (6 O) 3.81 -0.03 0.11"]}, "initial-state_shifts_in_r²SCAN_of_the_cell's_90_O": {"mean_change_from_the_perfect_film_of_the_10_within_4_Å_eV": -0.08, "greatest_eV": {"here": 0.93, "at_the_same_sites_in_the_perfect_film": 0.96}, "number_over_+0.8_eV": {"here": 1, "at_the_same_sites_in_the_perfect_film": 1}}, "rough_addition_to_the_shifts_beside_the_defect_if_it_were_alone,_with_no_background_or_free_carriers,_as_a_point_charge_in_the_film's_calculated_static_permittivity_eV": -0.18, "mean_seconds_for_one_hole_on_16_vCPUs,_with_the_last_two_starting_from_r²SCAN's_orbitals": {"the start in PBEsol": 255, "r²SCAN": 376, "LAK": 497, "HSE06": 2852}, "run_times": ["r²SCAN ground state, with core levels and field gradients, in VASP, 2 runs (162 to 163 atoms): 500 to 612 s each on 16 vCPUs (Intel Xeon).", "single points with a core hole in r²SCAN, then LAK, then HSE06, in VASP, 2 runs (163 atoms): 3,351 to 4,614 s each on 16 vCPUs (AMD EPYC, Intel Xeon).", "LAK ground state, with core levels and field gradients, in VASP (163 atoms): 792 s on 16 vCPUs (Intel Xeon).", "HSE06 ground state, with core levels and field gradients, in VASP (163 atoms): 3,016 s on 16 vCPUs (AMD EPYC)."]}